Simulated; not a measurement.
{"formula": "MgTi2O5", "space_group": "Cmc2_1", "property": "lattice thermal conductivity", "of": {"temperature_K": 600}, "method": {"name": "the phonons' Boltzmann equation with three-phonon, four-phonon and isotope scattering, and wave-like tunnelling between branches, on forces from r²SCAN", "program": "The DFT code, phono3py 4.13 and FourPhonon 1.3, with our own scripts for the force constants", "known_error": "In our tests near 300 K, some in PBEsol, crystals that were too anharmonic for this method or had imaginary modes came out at 0.3 to 4 times the measured value."}, "notes": ["The crystal is taken as perfectly ordered, and any mixing of its elements on one kind of site, as in a solid solution, would usually lower the conductivity, and greatly if their masses differ widely.", "An element's sites are numbered in the order in which the structure lists them.", "Wavevectors q are in the reciprocal axes of the conventional cell.", "The remaining notes are on the crystal's structure and ground state.", "In a wide-gap oxide of Ti, V, Nb, Ta, Mo or W, the gap in r²SCAN is typically 0 to 15% below the measured edge of absorption, by our tests."], "caution": "Some of these results are doubtful; see the notes after them.", "values": {"conductivity_W_per_m_K": null}, "structure": {"cell": {"a": 3.742, "b": 9.848, "c": 9.85}, "sites": [["Mg", "4a", 0, 0.1438, 0], ["Ti", "4a", 0, 0.1348, 0.3787], ["Ti", "4a", 0, 0.1852, 0.6824], ["O", "4a", 0, 0.043, 0.8141], ["O", "4a", 0, 0.0482, 0.5527], ["O", "4a", 0, 0.2539, 0.1974], ["O", "4a", 0, 0.2935, 0.5129], ["O", "4a", 0, 0.3186, 0.8549]], "relaxed_in": "r²SCAN", "starting_structure": "a calculated one from the Materials Project"}, "ground_state": {"method": "r²SCAN", "program": "dft", "energy_above_hull_meV_per_atom": 23, "magnetic_order": "none"}, "notes_on_the_results": {"notes": ["The conductivity isn't settled, since at 600 K the calculated widths of its phonons are on average 8.7% of their frequencies, and we trust this perturbation theory only up to 8%. The fitted force constants give no imaginary phonon.", "The solution itself came to 3.51 W/(m K), as a mean over directions. That and the figures below may be far off, and count as no values. In our tests, crystals that were too anharmonic mostly came out at 0.4 to 0.9 times their measured conductivities, but CuI at 4 times. The force constants were fitted to the forces in 86 randomly displaced supercells, with Born charges found by perturbation theory with r²SCAN.", "By direction, the solution came to 3.96 W/(m K) along a, 2.96 along b and 3.60 along c.", "The heat capacity is 3.34 MJ/(m³ K). In displacements as large as classical thermal motion's, the cubic forces are 20% of the harmonic ones. The strongest bonds set that figure, which says little of a loosely held atom. Over all the modes, most of which carry little heat, the phonons' widths are on average 8.7% of their frequencies. Four-phonon collisions make 17% of the scattering of those that carry the heat.", "Half of the heat is carried by phonons below 73 cm⁻¹, and nine tenths below 301, in a spectrum that reaches 886. Half is carried by free paths of over 16 nm, in modes that hold 0.35% of the heat capacity. Half is carried by phonons that are faster than 4.0 km/s, and half by those that live longer than 2.9 ps. These medians follow whichever modes still carry the heat, so more scattering can raise them.", "By frequency, in steps of 50 cm⁻¹ from zero, the shares of the heat are 28, 38, 13, 4, 3, 4, 3 and 2%, with 5% above 400. By branch, counted from the lowest at each wavevector, the first 6 carry 34, 26, 16, 3, 2 and 0%, and the other 42 together 20%.", "These are the 8 modes with the largest shares of the heat on this mesh of 550 wavevectors, each with its number of equivalent wavevectors, its frequency, speed and lifetime, and their joint share: branch 2 at q = (0, 0, 1/5), ×2, 36 cm⁻¹, 5.2 km/s, 35 ps, 5.6%; branch 1 at q = (0, 1/5, 1/5), ×4, 42 cm⁻¹, 4.6 km/s, 22 ps, 5.2%; branch 1 at q = (0, 1/5, 0), ×2, 23 cm⁻¹, 3.4 km/s, 70 ps, 4.7%; branch 1 at q = (1/11, 0, 0), ×2, 27 cm⁻¹, 3.7 km/s, 40 ps, 4.2%; branch 2 at q = (1/11, 0, 0), ×2, 41 cm⁻¹, 4.8 km/s, 17 ps, 3.0%; branch 3 at q = (0, 1/5, 0), ×2, 59 cm⁻¹, 8.6 km/s, 6.7 ps, 2.9%; branch 3 at q = (1/11, 1/5, 0), ×4, 89 cm⁻¹, 8.0 km/s, 2.6 ps, 1.9%; branch 2 at q = (1/11, 1/5, 1/5), ×8, 60 cm⁻¹, 4.5 km/s, 4.6 ps, 1.9%. The modes nearest Γ also stand for the longer waves that the mesh misses, so their shares, and those of the lowest frequencies, depend on the mesh. The four-phonon rates are sampled at random, so the lifetime and share of a mode that is scattered mostly that way can be far off.", "It would be 16% higher without four-phonon scattering, the same with one isotope of each element, and the same by relaxation times, which treat every collision as resisting the flow. Tunnelling between modes gives 33% of it, or 1.2 W/(m K), which is left out of the shares of the heat above. Our own correction for the longest sound waves, which phono3py's mesh samples poorly, gives 12% of the conductivity. In grains of 100 nm, whose walls scatter every phonon, it is 2.91 W/(m K), or 83% as much. That includes 1.2 W/(m K) of tunnelling, which was calculated again with the walls' scattering added to the modes' widths. Of the heat in those grains, tunnelling aside, half is carried below 93 cm⁻¹ and nine tenths below 338, and the lowest three branches carry 67%. With tunnelling, the conductivity within such a grain is 3.43 W/(m K) along a, 2.40 along b and 2.92 along c. Tunnelling isn't calculated again for the mean values without four-phonon scattering and with one isotope of each element, but is held at 1.2 W/(m K).", "By the fitted force constants, the lowest optical mode at Γ is 124 cm⁻¹, moving the atoms mostly along b, with 71% of its kinetic energy on Ti (40% on Ti1 and 31% on Ti2) and 28% on O; and the lowest mode of the waves that double the cell, at q = (0, 0, 1/2), is 70 cm⁻¹, moving the atoms mostly along b, with 52% of its kinetic energy on Ti (26% on Ti2 and 26% on Ti1) and 38% on O. A mode can be low because its atoms are heavy, so these shares needn't show which atom is held most loosely.", "At 600 K its phonons are strongly damped. Heat then also shifts their frequencies, which is left out, and can change the value by a third or more.", "A separate calculation of its harmonic spectrum, by frozen waves, found no imaginary mode at its own wavevectors.", "The remaining notes are on the crystal's structure and ground state.", "The crystal lies 23 meV per atom above another structure of this formula, one from the Materials Project in space group Cmcm."]}, "run_times": {"this_property": ["Drawing of randomly displaced supercells: 2 s on 4 vCPUs (AMD EPYC).", "r²SCAN single point, 84 runs: from 9 s (64 atoms, 6 k-points) to 23 s (80 atoms, 8 k-points) on 16 vCPUs (AMD EPYC), summing to 20 min.", "r²SCAN single point, 6 runs (48 atoms): from 16 s to 20 s (both of those: 2×2×2 k-mesh) on 4 vCPUs (AMD EPYC), summing to 1.8 min.", "r²SCAN DFPT permittivity and Born charges with their ground state (16 atoms, 48 k-points, further k-points of its own for the field's response): 15 s on 16 vCPUs (AMD EPYC).", "phono3py and FourPhonon, phonon Boltzmann transport with three-phonon scattering and randomly sampled four-phonon processes, after a fit of force constants to given forces (16 atoms, 550 three-phonon q-points): 4.6 min on 16 vCPUs (Intel Xeon).", "Together these used 6.8 vCPU-hours."]}}